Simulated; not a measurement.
{"conductor": "NiSi (MnP type)", "space_group": "Pnma (62)", "shape": "a free-standing (010) film", "atoms_in_the_bare_cut's_repeat": "Ni22Si22", "nominal_thickness_nm_at_r²SCAN's_lattice": 1.84, "series": ["The (010) films of NiSi (MnP type)", "Conductors' bare films of about 1.8 nm in thickness"], "about": "The ballistic conductance counts the channels that are open along the current, with the atoms at rest. It's the most that this perfect periodic structure could pass, with ideal contacts, and isn't a resistivity: a real line conducts far less once it's longer than a mean free path, and roughness can scatter its surface's states most.", "method": "Plane-wave PAW DFT in VASP, in r²SCAN, PBEsol and RPBE, at 450 eV, with the datasets Si and Ni, about 15 Å of vacuum and no dipole correction. The structure is r²SCAN's, and in PBEsol and RPBE it's scaled evenly to that method's own bulk volume, without being relaxed again. The self-consistent run, which gives the work function, has a Gaussian smearing of 0.06 eV, and k-points that span 60 Å or more. In its fixed potential we took the bands and their slopes at 81 k-points in r²SCAN. Our own script then continued each level linearly across its cell of that mesh, found the chemical potential at 300 K, and averaged the number of open channels over the electrons' energies. The bulk's values are calculated likewise, along the same direction. The nominal thickness is that of a layer that holds the conductor's atoms at the bulk's mean volume for an atom. The excess energy is at 0 K, over as much of the bulk crystal as its atoms make. 1 fΩ m² is 10⁻¹⁵ Ω m², and one quantum is 77.5 µS.", "structure_found_by": "It's a flat cut through the crystal. It keeps r²SCAN's bulk lattice along its plane, in the shortest repeat. PBEsol relaxed all its atoms, both as cut and from a shaken start with no symmetry. The shaken one ended no lower, to within 12 meV, so r²SCAN then relaxed the other. Longer repeats and other packings weren't searched, so it needn't be the lowest form, and a real film might reconstruct or break up. r²SCAN's relaxation has 0.1 eV of smearing, and k-points that span 40 Å or more. With those it also tried a start with parallel moments and one with mixed signs. No moment of 0.1 μB stayed that lowers the cell by 3 meV, so the final runs start with no spin.", "tests": "Our sums gave free electrons' exact conductance within 1% in one, two and three dimensions, but they can miscount at a node or a small gap, usually upwards, unless the mesh there is very fine. Several metals' bulk conductances are within about 1% of those that a second code, our DFT code, gave by another method, and CoSi's and CuAl2's within 3%. A finer mesh moved most tested bulks' by at most about 1%. In seven films, of Cu, Ru, Mo, NiAl, MoP, CoSi and NbAs, a cutoff of 600 eV, 5 Å more vacuum, denser k-points or a finer mesh for the bands moved r²SCAN's conductance by at most 1.1%, its excess energy by 0.4% and its work function by 0.03 eV (0.7%). ", "lab_check": "The conductance hasn't been checked against measurements. The work functions missed our check, on 24 clean faces of ten elements, in films of 1.5 nm or more, against Derry, Kern and Worth's recommended values (as arXiv:1902.07811 quotes them). On average r²SCAN's were 0.28 eV (5.9%) off, PBEsol's 0.20 eV (4.2%) and RPBE's 0.41 eV (8.7%), mostly too low, where our mark was 5%. Their changes between faces were 38 to 43% off, against a mark of 35%, though about 89% had the right sign.", "results": {"r²SCAN": {"ballistic_conductance_along": {"[100]": {"in_quanta_of_2e2_over_h_per_nm_of_width": 14.5, "per_area_of_the_cross_section_per_fOhm_m2": 0.61, "the_bulk's_per_fOhm_m2": 0.647, "over_the_bulk's": 0.943, "quanta_with_the_chemical_potential_shifted_by_eV": {"-0.2": 12.6, "-0.1": 13.3, "+0.1": 14.1, "+0.2": 14.1}, "conductivity_over_the_bulk's_if_all_states_had_one_lifetime": 0.712}, "[001]": {"in_quanta_of_2e2_over_h_per_nm_of_width": 10.4, "per_area_of_the_cross_section_per_fOhm_m2": 0.44, "the_bulk's_per_fOhm_m2": 0.502, "over_the_bulk's": 0.876, "quanta_with_the_chemical_potential_shifted_by_eV": {"-0.2": 10.1, "-0.1": 10.2, "+0.1": 9.81, "+0.2": 9.98}, "conductivity_over_the_bulk's_if_all_states_had_one_lifetime": 0.606}}, "density_of_states_at_the_chemical_potential_per_eV_and_atom_of_the_conductor": 0.348, "the_bulk's_density_of_states": 0.248, "work_function_eV": 4.86, "excess_energy_eV_per_atom": 0.164, "excess_energy_per_nominal_surface_J_m2": 2.02}, "PBEsol": {"lengths_scaled_by": 0.9976, "ballistic_conductance_along": {"[100]": {"in_quanta_of_2e2_over_h_per_nm_of_width": 14.5, "per_area_of_the_cross_section_per_fOhm_m2": 0.614, "the_bulk's_per_fOhm_m2": 0.654, "over_the_bulk's": 0.939, "quanta_with_the_chemical_potential_shifted_by_eV": {"-0.2": 12.8, "-0.1": 13.3, "+0.1": 14.3, "+0.2": 14.0}, "conductivity_over_the_bulk's_if_all_states_had_one_lifetime": 0.709}, "[001]": {"in_quanta_of_2e2_over_h_per_nm_of_width": 10.9, "per_area_of_the_cross_section_per_fOhm_m2": 0.462, "the_bulk's_per_fOhm_m2": 0.511, "over_the_bulk's": 0.903, "quanta_with_the_chemical_potential_shifted_by_eV": {"-0.2": 10.1, "-0.1": 10.4, "+0.1": 10.1, "+0.2": 10.1}, "conductivity_over_the_bulk's_if_all_states_had_one_lifetime": 0.635}}, "density_of_states_at_the_chemical_potential_per_eV_and_atom_of_the_conductor": 0.356, "the_bulk's_density_of_states": 0.258, "work_function_eV": 4.86, "excess_energy_eV_per_atom": 0.173, "excess_energy_per_nominal_surface_J_m2": 2.14}, "RPBE": {"lengths_scaled_by": 1.0158, "ballistic_conductance_along": {"[100]": {"in_quanta_of_2e2_over_h_per_nm_of_width": 14.2, "per_area_of_the_cross_section_per_fOhm_m2": 0.591, "the_bulk's_per_fOhm_m2": 0.637, "over_the_bulk's": 0.927, "quanta_with_the_chemical_potential_shifted_by_eV": {"-0.2": 12.6, "-0.1": 12.9, "+0.1": 14.2, "+0.2": 13.4}, "conductivity_over_the_bulk's_if_all_states_had_one_lifetime": 0.68}, "[001]": {"in_quanta_of_2e2_over_h_per_nm_of_width": 10.1, "per_area_of_the_cross_section_per_fOhm_m2": 0.421, "the_bulk's_per_fOhm_m2": 0.49, "over_the_bulk's": 0.859, "quanta_with_the_chemical_potential_shifted_by_eV": {"-0.2": 9.51, "-0.1": 9.53, "+0.1": 9.31, "+0.2": 9.4}, "conductivity_over_the_bulk's_if_all_states_had_one_lifetime": 0.535}}, "density_of_states_at_the_chemical_potential_per_eV_and_atom_of_the_conductor": 0.39, "the_bulk's_density_of_states": 0.276, "work_function_eV": 4.65, "excess_energy_eV_per_atom": 0.137, "excess_energy_per_nominal_surface_J_m2": 1.64}}, "agreement_on_the_conductance_per_area": {"[100]": {"range_across_methods_as_percent_of_their_mean": 4, "it_is": "below the bulk's in every method"}, "[001]": {"range_across_methods_as_percent_of_their_mean": 9, "it_is": "below the bulk's in every method"}}, "inside_the_film": {"about": "In r²SCAN. The shares of the conductance along [100] weigh each state by its projections on the atoms' spheres, which favour d orbitals.", "layers": 11, "spacings_of_the_top_layers_in_the_bulk_and_here_A": [[1.669, 1.57], [1.669, 1.671], [1.669, 1.66]], "percent_of_the_conductance_by_layer_from_the_top": [["Ni2Si2", 12.0], ["Ni2Si2", 8.7], ["Ni2Si2", 8.1], ["Ni2Si2", 8.3], ["Ni2Si2", 8.6], ["Ni2Si2", 8.4], ["Ni2Si2", 8.6], ["Ni2Si2", 8.3], ["Ni2Si2", 8.1], ["Ni2Si2", 8.7], ["Ni2Si2", 12.0]]}, "structure_in_r²SCAN": {"repeat_A": [[5.1166, 0.0, 0.0], [0.0, 5.5713, 0.0]], "currents'_directions": {"[100]": [1.0, 0.0, 0.0], "[001]": [0.0, -1.0, 0.0]}, "atoms_A": [["Si", 3.452, -2.402, 7.584], ["Si", 0.894, -0.383, 7.584], ["Ni", 2.623, 1.055, 7.661], ["Ni", 0.065, -3.841, 7.661], ["Si", 4.187, 0.461, 9.187], ["Si", 1.628, -3.246, 9.187], ["Ni", 5.079, -1.72, 9.198], ["Ni", 2.521, -1.066, 9.198], ["Si", 3.474, -2.329, 10.849], ["Si", 0.916, -0.457, 10.849], ["Ni", 2.6, 1.052, 10.878], ["Ni", 0.042, -3.837, 10.878], ["Si", 4.204, 0.455, 12.525], ["Si", 1.645, -3.24, 12.525], ["Ni", 5.074, -1.732, 12.522], ["Ni", 2.515, -1.054, 12.522], ["Si", 3.475, -2.324, 14.184], ["Si", 0.917, -0.461, 14.184], ["Ni", 2.6, 1.051, 14.183], ["Ni", 0.042, -3.836, 14.183], ["Si", 4.203, 0.464, 15.85], ["Si", 1.644, -3.25, 15.85], ["Ni", 5.081, -1.733, 15.85], ["Ni", 2.523, -1.052, 15.85], ["Si", 3.475, -2.324, 17.516], ["Si", 0.917, -0.461, 17.516], ["Ni", 2.6, 1.051, 17.517], ["Ni", 0.042, -3.836, 17.517], ["Si", 4.204, 0.455, 19.175], ["Si", 1.645, -3.24, 19.175], ["Ni", 5.074, -1.732, 19.178], ["Ni", 2.515, -1.054, 19.178], ["Si", 3.474, -2.329, 20.851], ["Si", 0.916, -0.457, 20.851], ["Ni", 2.6, 1.052, 20.822], ["Ni", 0.042, -3.837, 20.822], ["Si", 4.187, 0.461, 22.513], ["Si", 1.628, -3.246, 22.513], ["Ni", 5.079, -1.72, 22.502], ["Ni", 2.521, -1.066, 22.502], ["Si", 3.452, -2.402, 24.116], ["Si", 0.894, -0.383, 24.116], ["Ni", 2.623, 1.055, 24.039], ["Ni", 0.065, -3.841, 24.039]]}, "run_times": ["r²SCAN relaxation of a bulk crystal, in VASP, 2 runs (8 atoms): 88 to 351 s each on 16 vCPUs (AMD EPYC).", "r²SCAN bands of a bulk crystal, in VASP (8 atoms): 718 s on 32 vCPUs (AMD EPYC).", "PBEsol relaxation of a bulk crystal, in VASP, which ended unfinished (8 atoms): 273 s on 16 vCPUs (AMD EPYC).", "PBEsol relaxation of a bulk crystal, in VASP (8 atoms): 122 s on 16 vCPUs (AMD EPYC).", "PBEsol bands of a bulk crystal, in VASP (8 atoms): 364 s on 32 vCPUs (AMD EPYC).", "RPBE relaxation of a bulk crystal, in VASP, which ended unfinished (8 atoms): 314 s on 16 vCPUs (AMD EPYC).", "RPBE relaxation of a bulk crystal, in VASP (8 atoms): 87 s on 16 vCPUs (AMD EPYC).", "RPBE bands of a bulk crystal, in VASP (8 atoms): 421 s on 32 vCPUs (AMD EPYC).", "PBEsol relaxation of a film, in VASP, 2 runs (44 atoms): 1,112 to 2,791 s each on 32 vCPUs (AMD EPYC).", "r²SCAN relaxation of a film, in VASP (44 atoms): 1,461 s on 32 vCPUs (AMD EPYC).", "r²SCAN single point of a film, in VASP, 2 runs (44 atoms): 2,223 to 4,696 s each on 32 vCPUs (AMD EPYC).", "r²SCAN bands of a film, in VASP (44 atoms): 4,770 s on 32 vCPUs (AMD EPYC).", "r²SCAN single point of a bulk crystal, in VASP (8 atoms): 231 s on 16 vCPUs (AMD EPYC).", "PBEsol bands of a film, in VASP (44 atoms): 2,413 s on 32 vCPUs (Intel Xeon).", "PBEsol single point of a bulk crystal, in VASP (8 atoms): 307 s on 16 vCPUs (AMD EPYC).", "RPBE bands of a film, in VASP (44 atoms): 2,419 s on 32 vCPUs (AMD EPYC).", "RPBE single point of a bulk crystal, in VASP (8 atoms): 152 s on 16 vCPUs (AMD EPYC)."]}